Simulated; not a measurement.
{"formula": "La2NiIr3", "space_group": "R-3m", "property": "Mössbauer parameters", "of": {"nucleus": "193Ir"}, "method": {"name": "r²SCAN", "program": "dft", "known_error": "These runs use's own PAW data, which differ from the ground state's."}, "notes": ["Spin–orbit coupling is left out, which can move the gradients at and beside Ir. In our tests it moved some heavy elements' by next to nothing, and Bi's in Bi₂Se₃ by over half."], "structure": {"cell": {"a": 5.482, "c": 12.662}, "sites": [["La", "6c", 0, 0, 0.3736], ["Ni", "3a", 0, 0, 0], ["Ir", "9d", 0.5, 0, 0.5]], "relaxed_in": "r²SCAN", "starting_structure": "a guess, made by putting other elements into another crystal's structure, and relaxing or resizing it with learned potentials"}, "values": {"sites": {"Ir": {"isomer_shift_mm_per_s": 1.17, "quadrupole_splitting_mm_per_s": -4.47, "Vzz_1e21_V_per_m2": -28.1, "asymmetry": 0.44, "Vzz_axis": "at 39° to its shortest bond (to Ni)"}}}, "ground_state": {"method": "r²SCAN", "program": "dft", "energy_above_hull_meV_per_atom": 0, "magnetic_order": "none"}, "notes_on_the_results": {"notes": ["The parameters are for atoms at rest. Velocities are for the γ ray of 73 keV. The splitting has the sign of eQVzz, for the ground level's tabulated quadrupole moment Q of +751 mb (Stone, IAEA, INDC(NDS)-0833, 2021).", "By Löwdin's projections in the DFT code, Ir's d orbitals hold 8.03 electrons, and dxy + dx²−y² − (dxz + dyz)/2 − dz² is +0.23, with z along the axis of Vzz. These counts move charge from anions to cations, so they compare only between sites with like neighbours, and to about 0.03 electron. A positive imbalance makes Vzz more positive, but uneven p orbitals, which aren't counted, often outweigh it.", "The isomer shift is against Ir metal, from the density at the nucleus by a straight line that is fitted to the measured shifts of 7 sites. So few sites make the known error itself unsure, and five of them are complex ions, which we calculated in salts of our own choice."]}, "run_times": {"this_property": ["r²SCAN single point with electric field gradients (6 atoms, 16×16×16 k-mesh): 54 s on 4 vCPUs (Intel Xeon).", "r²SCAN single point with electric field gradients on a coarser k-mesh as a check (6 atoms, 12×12×12 k-mesh): 20 s on 4 vCPUs (Intel Xeon).", "r²SCAN single point (6 atoms, 1,024 k-points): 22 s on 4 vCPUs (AMD EPYC).", "Together these used 6.4 vCPU-minutes."]}}